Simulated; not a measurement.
{"formula": "MgNiSiO4", "space_group": "Pnma", "property": "phonon spectrum", "method": {"name": "harmonic phonons by finite displacements in r²SCAN+U", "program": "The DFT code for the forces and phonopy 4.13 for the interpolation, with our own scripts for the force constants and sums", "known_error": "In our tests of r²SCAN on magnetic insulators, mostly with a U, the highest optical frequency at Γ, without any longitudinal shift, was typically 1% from the measured one and at worst 35% (17 crystals), and the entropy, which lacks the spins' part, up to 22% too low (4)."}, "notes": ["The force constants are from frozen waves at 8 distinct wavevectors, on a superlattice that is at least 9 Å across.", "The LO–TO splitting is from Born charges and ε∞ found by perturbation theory with PBEsol+U, on the crystal as relaxed in PBEsol+U, with a U of 6.2 eV on Ni, so the longitudinal modes and the highest frequency are less sure than the rest.", "The optical frequencies at Γ are without the shift of the longitudinal modes.", "On a superlattice under 10 Å across the displacements may be off by 5% or more, since it has few of the long waves on which they rest.", "The sums over the modes are given whether or not the crystal survives to each temperature, and leave out anharmonicity, thermal expansion and the spins' part.", "An instability between the calculated wavevectors could be missed, as could a weak one to a uniform strain.", "The Debye temperature is that of a Debye spectrum with the same mean frequency, and can lie far from the usual one, which rests on the sound waves.", "The dispersion's lines are in the reciprocal axes of the conventional cell, and run from Γ up to the wave that doubles the primitive cell. A point with * is interpolated, which is least sure for the lowest branches, and can make a real mode imaginary. At ζ = 0 the longitudinal modes have their shift for that direction. On a superlattice under 10 Å across, a low mode with * can be off by half or more, as one was in our test of HfVGe.", "Wavevectors q are in the reciprocal axes of the conventional cell.", "The remaining notes are on the crystal's structure and ground state.", "In our tests on oxides of divalent Mn or Ni, the gap in r²SCAN with a U was mostly too narrow, by up to 1.8 eV.", "r²SCAN+U can choose the wrong magnetic order, or give one to a crystal that really has none."], "caution": "The crystal's structure or ground state is in some doubt; see the notes after the results.", "values": {"has_imaginary_modes": false, "highest_frequency_cm-1": 1057, "optical_frequencies_at_gamma_cm-1": [111, 140, 144, 146, 171, 183, 183, 185, 195, 204, 207, 211, 213, 216, 234, 238, 251, 263, 272, 286, 288, 291, 292, 293, 296, 298, 298, 303, 315, 319, 320, 343, 358, 362, 372, 378, 385, 392, 404, 406, 418, 418, 419, 427, 427, 427, 440, 459, 465, 475, 480, 495, 498, 500, 504, 518, 522, 523, 558, 574, 576, 597, 602, 611, 619, 820, 826, 827, 829, 840, 846, 855, 860, 868, 881, 890, 952, 967, 973, 977, 982], "highest_longitudinal_frequency_at_gamma_cm-1": 1057, "frequencies_at_zone_boundary_cm-1": {"q = (1/2, 0, 0)": [69, 69, 74, 74, 119, 119, 158, 158, 188, 188, 194, 194, 204, 204, 211, 211, 211, 211, 263, 263, 265, 265, 289, 289, 289, 289, 293, 293, 305, 305, 318, 318, 327, 327, 348, 348, 365, 365, 392, 392, 394, 394, 411, 411, 421, 421, 422, 422, 436, 436, 471, 471, 477, 477, 501, 501, 504, 504, 523, 523, 559, 559, 575, 575, 600, 600, 615, 615, 824, 824, 829, 829, 843, 843, 863, 863, 886, 886, 953, 953, 969, 969, 981, 981], "q = (0, 1/2, 0)": [120, 120, 126, 126, 148, 148, 171, 171, 183, 183, 186, 186, 197, 197, 232, 232, 235, 235, 244, 244, 257, 257, 258, 258, 276, 276, 288, 288, 307, 307, 312, 312, 357, 357, 359, 359, 370, 370, 373, 373, 390, 390, 398, 398, 437, 437, 443, 443, 450, 450, 454, 454, 463, 463, 480, 480, 507, 507, 518, 518, 573, 573, 578, 578, 603, 603, 607, 607, 824, 824, 830, 830, 836, 836, 839, 839, 932, 932, 936, 936, 972, 972, 976, 976], "q = (1/2, 1/2, 0)": [126, 126, 126, 126, 145, 145, 145, 145, 199, 199, 199, 199, 214, 214, 214, 214, 242, 242, 242, 242, 250, 250, 250, 250, 284, 284, 284, 284, 310, 310, 310, 310, 362, 362, 362, 362, 369, 369, 369, 369, 392, 392, 392, 392, 441, 441, 441, 441, 453, 453, 453, 453, 471, 471, 471, 471, 511, 511, 511, 511, 574, 574, 574, 574, 606, 606, 606, 606, 827, 827, 827, 827, 838, 838, 838, 838, 934, 934, 934, 934, 974, 974, 974, 974], "q = (0, 0, 1/2)": [135, 135, 147, 147, 155, 155, 161, 161, 162, 162, 172, 172, 206, 206, 209, 209, 241, 241, 247, 247, 252, 252, 266, 266, 269, 269, 298, 298, 301, 301, 317, 317, 332, 332, 357, 357, 357, 357, 363, 363, 369, 369, 381, 381, 417, 417, 450, 450, 468, 468, 471, 471, 478, 478, 485, 485, 515, 515, 518, 518, 545, 545, 565, 565, 588, 588, 631, 631, 827, 827, 839, 839, 852, 852, 868, 868, 871, 871, 879, 879, 998, 998, 1037, 1037], "q = (1/2, 0, 1/2)": [144, 144, 146, 146, 148, 148, 159, 159, 160, 160, 187, 187, 203, 203, 206, 206, 238, 238, 251, 251, 257, 257, 258, 258, 265, 265, 300, 300, 301, 301, 317, 317, 335, 335, 355, 355, 358, 358, 363, 363, 369, 369, 380, 380, 418, 418, 449, 449, 471, 471, 473, 473, 474, 474, 488, 488, 511, 511, 519, 519, 542, 542, 565, 565, 591, 591, 629, 629, 834, 834, 835, 835, 856, 856, 865, 865, 868, 868, 879, 879, 1000, 1000, 1035, 1035], "q = (1/2, 1/2, 1/2)": [151, 151, 151, 151, 171, 171, 171, 171, 204, 204, 204, 204, 221, 221, 221, 221, 234, 234, 234, 234, 252, 252, 252, 252, 279, 279, 279, 279, 295, 295, 295, 295, 345, 345, 345, 345, 359, 359, 359, 359, 381, 381, 381, 381, 429, 429, 429, 429, 475, 475, 475, 475, 489, 489, 489, 489, 514, 514, 514, 514, 545, 545, 545, 545, 603, 603, 603, 603, 835, 835, 835, 835, 848, 848, 848, 848, 899, 899, 899, 899, 1011, 1011, 1011, 1011], "q = (0, 1/2, 1/2)": [164, 164, 165, 165, 166, 166, 175, 175, 176, 176, 194, 194, 217, 217, 227, 227, 231, 231, 244, 244, 248, 248, 265, 265, 274, 274, 281, 281, 289, 289, 298, 298, 344, 344, 346, 346, 358, 358, 362, 362, 379, 379, 382, 382, 430, 430, 430, 430, 471, 471, 477, 477, 484, 484, 497, 497, 509, 509, 518, 518, 544, 544, 546, 546, 599, 599, 608, 608, 827, 827, 838, 838, 844, 844, 857, 857, 897, 897, 901, 901, 1006, 1006, 1015, 1015]}, "dispersion_cm-1": {"(ζ, 0, 0)": {"ζ = 0": [0, 0, 0, 111, 140, 144, 146, 171, 183, 183, 185, 195, 204, 207, 211, 213, 216, 234, 238, 251, 263, 272, 286, 291, 292, 293, 296, 296, 298, 303, 315, 319, 320, 341, 343, 358, 362, 372, 378, 385, 395, 404, 406, 418, 418, 419, 427, 427, 427, 440, 459, 475, 477, 480, 498, 500, 504, 512, 522, 523, 557, 558, 574, 576, 597, 602, 611, 619, 820, 826, 829, 832, 840, 846, 860, 868, 881, 890, 947, 952, 967, 973, 977, 983], "ζ = 1/4*": [36, 37, 61, 97, 110, 146, 171, 171, 178, 180, 186, 193, 193, 207, 209, 212, 224, 224, 249, 255, 266, 271, 287, 289, 291, 292, 293, 296, 301, 307, 316, 319, 319, 336, 345, 354, 363, 369, 383, 390, 395, 401, 406, 416, 418, 420, 425, 426, 431, 439, 463, 475, 476, 479, 499, 501, 504, 509, 523, 523, 558, 558, 574, 576, 598, 602, 612, 618, 821, 826, 829, 831, 841, 845, 861, 866, 883, 889, 950, 953, 967, 971, 979, 983], "ζ = 1/2": [69, 69, 74, 74, 119, 119, 158, 158, 188, 188, 194, 194, 204, 204, 211, 211, 211, 211, 263, 263, 265, 265, 289, 289, 289, 289, 293, 293, 305, 305, 318, 318, 327, 327, 348, 348, 365, 365, 392, 392, 394, 394, 411, 411, 421, 421, 422, 422, 436, 436, 471, 471, 477, 477, 501, 501, 504, 504, 523, 523, 559, 559, 575, 575, 600, 600, 615, 615, 824, 824, 829, 829, 843, 843, 863, 863, 886, 886, 953, 953, 969, 969, 981, 981]}, "(0, ζ, 0)": {"ζ = 0": [0, 0, 0, 111, 140, 144, 146, 171, 183, 184, 185, 195, 204, 207, 211, 213, 216, 238, 244, 251, 263, 272, 287, 291, 291, 292, 293, 296, 298, 298, 303, 316, 319, 320, 343, 358, 362, 372, 378, 385, 392, 404, 418, 418, 419, 419, 427, 427, 439, 440, 459, 465, 475, 486, 495, 500, 504, 518, 522, 523, 558, 562, 574, 576, 597, 602, 611, 619, 820, 826, 827, 829, 840, 846, 855, 868, 881, 890, 952, 959, 967, 973, 977, 982], "ζ = 1/4*": [61, 64, 106, 140, 144, 153, 155, 160, 167, 172, 194, 200, 202, 210, 220, 223, 234, 237, 241, 255, 255, 257, 261, 274, 280, 285, 291, 293, 305, 306, 311, 317, 332, 338, 352, 361, 364, 369, 386, 386, 388, 396, 401, 402, 429, 432, 437, 437, 440, 447, 453, 462, 469, 479, 487, 490, 499, 516, 520, 521, 565, 568, 576, 579, 600, 602, 608, 616, 821, 826, 827, 828, 838, 842, 843, 855, 902, 910, 949, 952, 971, 971, 975, 980], "ζ = 1/2": [120, 120, 126, 126, 148, 148, 171, 171, 183, 183, 186, 186, 197, 197, 232, 232, 235, 235, 244, 244, 257, 257, 258, 258, 276, 276, 288, 288, 307, 307, 312, 312, 357, 357, 359, 359, 370, 370, 373, 373, 390, 390, 398, 398, 437, 437, 443, 443, 450, 450, 454, 454, 463, 463, 480, 480, 507, 507, 518, 518, 573, 573, 578, 578, 603, 603, 607, 607, 824, 824, 830, 830, 836, 836, 839, 839, 932, 932, 936, 936, 972, 972, 976, 976]}, "(0, 0, ζ)": {"ζ = 0": [0, 0, 0, 111, 140, 144, 146, 171, 183, 183, 185, 195, 204, 207, 213, 213, 216, 234, 241, 251, 263, 272, 286, 287, 291, 292, 293, 296, 298, 298, 303, 315, 319, 320, 343, 358, 362, 372, 378, 385, 392, 406, 418, 418, 419, 427, 427, 427, 440, 451, 465, 468, 475, 480, 495, 498, 504, 518, 522, 522, 538, 558, 574, 576, 602, 611, 619, 633, 820, 827, 827, 829, 840, 846, 855, 860, 868, 881, 890, 953, 967, 977, 982, 1057], "ζ = 1/4*": [79, 80, 125, 136, 145, 147, 166, 168, 171, 184, 185, 192, 202, 204, 207, 230, 235, 236, 240, 244, 249, 267, 268, 271, 274, 276, 287, 292, 297, 308, 308, 313, 315, 326, 352, 355, 357, 368, 371, 374, 374, 390, 406, 413, 414, 417, 442, 450, 456, 458, 471, 475, 476, 481, 485, 503, 504, 507, 510, 516, 536, 560, 571, 571, 597, 600, 618, 635, 823, 827, 831, 837, 848, 849, 857, 862, 871, 877, 887, 913, 985, 988, 1007, 1052], "ζ = 1/2": [135, 135, 147, 147, 155, 155, 161, 161, 162, 162, 172, 172, 206, 206, 209, 209, 241, 241, 247, 247, 252, 252, 266, 266, 269, 269, 298, 298, 301, 301, 317, 317, 332, 332, 357, 357, 357, 357, 363, 363, 369, 369, 381, 381, 417, 417, 450, 450, 468, 468, 471, 471, 478, 478, 485, 485, 515, 515, 518, 518, 545, 545, 565, 565, 588, 588, 631, 631, 827, 827, 839, 839, 852, 852, 868, 868, 871, 871, 879, 879, 998, 998, 1037, 1037]}}, "density_of_states": {"bin_width_cm-1": 100, "percent_of_modes": [1, 13, 20, 17, 16, 10, 4, 0, 12, 5, 2]}, "mean_frequency_cm-1": 453, "mean_frequency_by_element_cm-1": {"Mg": 338, "Ni": 213, "Si": 587, "O": 508}, "debye_temperature_of_the_mean_frequency_K": 869, "widest_gap_cm-1": 185, "branch_groups": [{"branches": 60, "range_cm-1": [0, 523], "kinetic_energy_percent": {"O": 52, "Ni": 20, "Mg": 19}}, {"branches": 4, "range_cm-1": [536, 580], "kinetic_energy_percent": {"O": 77, "Si": 11, "Mg": 10}}, {"branches": 4, "range_cm-1": [588, 635], "kinetic_energy_percent": {"O": 79, "Si": 16}}, {"branches": 12, "range_cm-1": [820, 959], "kinetic_energy_percent": {"O": 72, "Si": 28}}, {"branches": 4, "range_cm-1": [967, 1057], "kinetic_energy_percent": {"O": 54, "Si": 45}}], "zero_point_energy_meV_per_atom": 84.2, "vibrational_free_energy_meV_per_atom": {"50 K": 84, "100 K": 84, "200 K": 78, "298 K": 66, "600 K": -2, "1000 K": -146}, "vibrational_entropy_J_per_K_mol_atoms": {"50 K": 0.4, "100 K": 2.4, "200 K": 8.5, "298 K": 14.4, "600 K": 28.3, "1000 K": 40.2}, "isochoric_heat_capacity_J_per_K_mol_atoms": {"50 K": 1.2, "100 K": 5.3, "200 K": 12.7, "298 K": 17.0, "600 K": 22.2, "1000 K": 23.9}, "isochoric_specific_heat_at_298_K_J_per_g_K": 0.68, "mean_on_site_force_constant_N_per_m": {"Mg": 188, "Ni": 181, "Si": 729, "O": 295}, "rms_displacement_along_one_axis_at_298_K_Å": {"Mg": 0.072, "Ni": 0.065, "Si": 0.058, "O": 0.07}, "rms_displacement_along_one_axis_at_0_K_Å": {"Mg": 0.049, "Ni": 0.039, "Si": 0.04, "O": 0.052}, "rms_displacement_by_axis_at_298_K_Å": {"Mg": {"a": 0.082, "b": 0.066, "c": 0.066}, "Ni": {"a": 0.062, "b": 0.067, "c": 0.066}, "Si": {"a": 0.062, "b": 0.061, "c": 0.052}, "O": {"a": 0.073, "b": 0.071, "c": 0.066}}}, "structure": {"cell": {"a": 10.073, "b": 5.961, "c": 4.755}, "sites": [["Mg", "4a", 0, 0, 0], ["Ni", "4c", 0.2262, 0.25, 0.4954], ["Si", "4c", 0.405, 0.25, 0.9288], ["O", "4c", 0.0538, 0.25, 0.7208], ["O", "4c", 0.4092, 0.25, 0.2681], ["O", "8d", 0.1639, 0.5313, 0.2768]], "relaxed_in": "r²SCAN+U (U = 2.4 eV on Ni)", "starting_structure": "a calculated one from the Materials Project"}, "ground_state": {"method": "r²SCAN+U", "program": "dft", "energy_above_hull_meV_per_atom": 29, "magnetic_order": "antiferromagnetic"}, "notes_on_the_results": {"notes": ["The zone's boundary is listed only where a wave doubles the cell. The softest mode there has 36% of its kinetic energy on O, 32% on Ni, 16% on Si and 16% on Mg, and moves the atoms mostly along b.", "The forces are those of its calculated antiferromagnetic order at 0 K.", "The remaining notes are on the crystal's structure and ground state.", "The crystal lies 29 meV per atom above another structure of this formula, one from OQMD in space group Pnma too but with its atoms arranged differently."]}, "run_times": {"this_property": ["r²SCAN+U single point (28 atoms, 32 k-points, spin-polarised): 45 s on 4 vCPUs (AMD EPYC).", "r²SCAN+U single point, 114 runs (spin-polarised): from 10 s (28 atoms, 32 k-points) to 58 s (56 atoms, 16 k-points) on 16 vCPUs, summing to 53 min.", "PBEsol+U single point, 2 runs (28 atoms, spin-polarised): 20 s (36 k-points) and 95 s (144 k-points) on 4 vCPUs.", "PBEsol+U relaxation (28 atoms, 36 k-points, spin-polarised, 5 steps): 30 s on 4 vCPUs (AMD EPYC 9R45).", "PBEsol+U single point with band energies, 2 runs (28 atoms, 144 k-points, spin-polarised): 53 s (bands at 32 k-points) and 4.6 min (bands at 72 k-points) on 4 vCPUs.", "PBEsol+U DFPT permittivity and Born charges with their ground state (28 atoms, 36 k-points, 144-point k-mesh for the field's response in a reduced basis, spin-polarised): 1.7 min on one H100 GPU.", "phonopy, phonon spectrum and thermal properties from given force constants (28 atoms): 11 s on 4 vCPUs (Intel Xeon).", "phonopy, phonon density of states from given force constants (28 atoms): 3 s on 4 vCPUs (Intel Xeon).", "phonopy, phonon dispersion from given force constants (28 atoms): 4 s on 4 vCPUs (Intel Xeon).", "Together these used 15 vCPU-hours and 1.7 min of an H100."]}}